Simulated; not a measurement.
{"formula": "Sr3AlSb3", "space_group": "Cmce", "property": "point defect", "of": {"defect": "Mg on Al's site"}, "method": {"name": "r²SCAN+rVV10 supercell at one k-point, searched from several starting structures in PBEsol, corrected for its size, and set against HSE06's band edges", "program": "VASP 6.6.1, with our DFT code for the band edges and the permittivity, and pydefect 0.10.1 for the correction", "known_error": "Twenty-four acceptors' levels were 0.26 eV from measured ones on average, and mostly too deep; formation energies were 0.5 eV off for Schottky and Frenkel pairs, nearly all in halides, and a like calculation of neutral oxygen vacancies was 0.8 eV off."}, "notes": ["Charges from +1 to −1 were calculated, in a supercell of 56 atoms whose images lie 10.8 Å apart. There, at one k-point, VASP relaxed seven defect structures with PBEsol, and then, with r²SCAN+rVV10, the best at each charge that the defect held. A relaxation stops, often at its first step in the second functional, once it is predicted to gain under 4 meV more in the first or 8 meV in the second, and that gain is counted. One that runs out of steps may have up to 50 meV left. The size correction (after Kumagai and Oba) uses a static permittivity of 15.0 to 16.7 by axis.", "Only the nearest neighbours are listed, so longer bonds may be left out.", "The remaining notes are on the crystal's structure and ground state.", "Without spin–orbit coupling, a narrow gap in r²SCAN+rVV10 of a compound of Sb, Te, Hg or Tl can be too wide as well as too narrow.", "With spin–orbit coupling a gap in r²SCAN+rVV10 is usually too narrow, so it needn't be nearer the real one than the gap without."], "caution": "Some of these results are doubtful; see the notes after them.", "values": {"host_band_gap_eV": 1.02, "stable_charges": [0, -1], "transition_levels": [{"charges": "0/-1", "above_valence_band_eV": 0.03, "below_conduction_band_eV": 1.0, "kind": "shallow acceptor"}], "formation_energy_with_fermi_level_at_valence_band_top_eV": {"0": 0.89, "-1": 0.92}, "formation_energy_with_fermi_level_in_mid_gap_eV": 0.4, "growth_for_these_energies": {"favours_the_defect": "most", "chemical_potentials_from_elements_at_0_K_eV": {"Mg": -1.05, "Al": -0.57}, "in_equilibrium_with": ["solid Sr₁₁AlSb₉ (structure by analogy)", "solid SrSb (structure by analogy)", "solid SrMg₂Sb₂ from the Materials Project"]}}, "structure": {"cell": {"a": 20.421, "b": 6.906, "c": 13.524}, "sites": [["Sr", "8f", 0, 0.1888, 0.1466], ["Sr", "16g", 0.1758, 0.1968, 0.8703], ["Al", "8d", 0.4138, 0, 0], ["Sb", "8f", 0, 0.2125, 0.3929], ["Sb", "16g", 0.1605, 0.2115, 0.6223]], "relaxed_in": "r²SCAN+rVV10", "starting_structure": "a calculated one from the Materials Project"}, "ground_state": {"method": "r²SCAN+rVV10", "program": "our DFT code", "energy_above_hull_meV_per_atom": 0, "magnetic_order": "none"}, "notes_on_the_results": {"notes": ["Aligned by the mean electrostatic potential, HSE06's valence-band top lies 0.18 eV below r²SCAN+rVV10's, and its conduction-band bottom 0.07 eV above r²SCAN+rVV10's, whose gap is 0.77 eV with the supercell's settings. These values leave out spin–orbit coupling, which narrows the ground state's gap by 0.18 eV. Unless it is said below, a deep level stays put while those edges move, so its depth changes by that edge's shift.", "The level (0/−1) is shallow: no deeper state of its hole was found by a search that began in PBEsol, and a hydrogen-like model with a calculated band mass of 0.48 free-electron masses binds it by roughly 0.026 eV.", "At a charge of −1, it has 4 Sb at 2.80 Å and 4 Sr at 3.26 to 3.39 Å, where Al had 4 Sb at 2.68 to 2.71 Å and 4 Sr at 3.29 to 3.41 Å.", "With the Fermi level at the valence-band top, the formation energy is 1.31 eV at a charge of +1. By these runs that charge is never stable, and in a larger cell the defect may not keep it.", "With the Fermi level less than 0.11 eV below the conduction-band bottom its energy is below zero, so it would form until it had pushed the Fermi level back.", "The remaining notes are on the crystal's structure and ground state.", "The ground state's band edges weren't searched for again with spin–orbit coupling, so its gap with that may be too wide."]}, "run_times": {"this_property": ["Our DFT code, r²SCAN single point (28 atoms, 12 k-points): 20 s on 4 vCPUs (Intel Xeon).", "Our DFT code, r²SCAN single point (28 atoms, 48 k-points): 72 s on 16 vCPUs (Intel Xeon).", "Our DFT code, r²SCAN single point with band energies, 3 runs (28 atoms): from 20 s (45 k-points, bands at 4 k-points) to 64 s (45 k-points, bands at 49 k-points) on 16 vCPUs (Intel Xeon), summing to 1.9 min.", "Our DFT code, HSE06 single point (28 atoms, 6 k-points): 78 s on 32 vCPUs (Intel Xeon).", "Our DFT code, r²SCAN DFPT Γ-point phonons, permittivity and Born charges with their ground state (28 atoms, 45 k-points, 128-point k-mesh for the field's response in a reduced basis): 33 min on 32 vCPUs (Intel Xeon).", "pydefect, finite-size charge corrections, 9 runs: 2 to 3 s each on 4 vCPUs (AMD EPYC), summing to 22 s.", "Its runs, timed or not, include those on the perfect crystal, and any on an element, but not those behind its hull of competing phases."]}}